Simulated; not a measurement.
{"formula": "GeIrSe", "space_group": "P2_1", "property": "point defect", "of": {"defect": "As on Se's site", "site": ["Se", "2a", 0.1539, 0.7529, 0.6243]}, "method": {"name": "HSE06 supercell at one k-point, with the atoms held where r²SCAN left them after a search in PBEsol, and corrected for its size", "program": "VASP 6.6.1, with our DFT code for the band gap and the permittivities, and pydefect 0.10.1 for the correction"}, "notes": ["Charges from +1 to −1 were calculated, in a supercell of 72 atoms whose images lie 11.5 Å apart. There, at one mean-value k-point, away from Γ, VASP relaxed nine defect structures with PBEsol, and then, with r²SCAN, the best at each charge that the defect held. A relaxation stops, often at its first step in the second functional, once it is predicted to gain under 4 meV more in the first or 8 meV in the second, and that gain is counted. One that runs out of steps may have up to 50 meV left. The size correction (after Kumagai and Oba) uses a static permittivity of 24 to 25 by axis. Of two sites it is on the one that is lowest at a charge of −1, by 0.16 eV in PBEsol. Its other charges were started only there, and on another site its levels may differ.", "This method can miss carriers that trap themselves on low-spin Co in its oxides, so it may miss one on Ir here, and a shallow level may in truth be deep.", "Only the nearest neighbours are listed, so longer bonds may be left out.", "A shallow level's depth isn't the hybrid's own, since the model takes its mass and permittivity from the study in r²SCAN.", "The remaining notes are on the crystal's structure and ground state.", "With spin–orbit coupling a gap in r²SCAN is usually too narrow, so it needn't be nearer the real one than the gap without."], "caution": "Some of these results are doubtful; see the notes after them.", "values": {"host_band_gap_eV": 1.35, "stable_charges": [0, -1], "transition_levels": [{"charges": "0/-1", "above_valence_band_eV": 0.01, "below_conduction_band_eV": 1.34, "kind": "shallow acceptor"}]}, "structure": {"cell": {"a": 6.167, "b": 6.13, "c": 6.267, "beta": 113.92}, "sites": [["Ge", "2a", 0.1481, 0, 0.1285], ["Ge", "2a", 0.345, 0.494, 0.4279], ["Ir", "2a", 0.2708, 0.139, 0.5432], ["Ir", "2a", 0.2771, 0.64, 0.0442], ["Se", "2a", 0.1539, 0.7529, 0.6243], ["Se", "2a", 0.3368, 0.2591, 0.9382]], "relaxed_in": "r²SCAN", "starting_structure": "a calculated one from the Alexandria database"}, "ground_state": {"method": "r²SCAN", "program": "our DFT code", "energy_above_hull_meV_per_atom": 43, "magnetic_order": "none"}, "notes_on_the_results": {"notes": ["VASP then ran HSE06 on two of the defect's structures and on the perfect cell, with the atoms held. Those are the states that were stable in r²SCAN or might become so, and the hybrid hasn't tested any other charge. The valence-band top is the perfect cell's highest level, moved by r²SCAN's step from its k-point to the true top, and the gap of 1.4 eV is HSE06's by our DFT code. These values leave out spin–orbit coupling, which narrows the ground state's gap by 0.14 eV.", "As the Fermi level rises through the gap, the defect's charge goes from 0 to −1. (0/−1) is shallow: no deeper state of its hole was found, and a hydrogen-like model with a calculated band mass of 0.63 free-electron masses binds it by roughly 0.015 eV. No positive state was found to be stable in the gap.", "Counting from the valence-band top, the study from r²SCAN's energies, in the same gap, has (0/−1) shallow, about 0.015 eV from the valence-band top by a hydrogen-like model.", "At a charge of −1, it has 3 Ir at 2.49 to 2.56 Å and 1 Ge at 2.51 Å, where Se had 3 Ir at 2.49 to 2.58 Å and 1 Ge at 2.57 Å.", "In HSE06 some of the charge is in a band at a charge of 0, so that state is left out.", "These further numbers aren't settled. A state at a charge of 0 isn't counted, since some of the charge is in a band. If it is counted, then by HSE06's own states, at 0 and −1, (0/−1) lies 0.20 eV above the valence-band top. The energy of so spread a hole depends on the cell. At its one k-point, the perfect crystal's highest filled level lies 0.05 eV below the valence-band top, and the hole gains up to 0.10 eV by exchange with itself.", "The remaining notes are on the crystal's structure and ground state.", "The crystal lies 43 meV per atom above another structure of this formula, one built by analogy with a form of IrGeAs, in space group P2_1/c.", "At its size, the gap in r²SCAN is typically 20 to 40% too narrow, by our tests, and can be under half the real one."], "on_the_method": {"known_error": "Only two deep acceptors' levels were checked, which were 0.06 and 0.13 eV deeper than measured."}}, "run_times": {"this_property": ["Our DFT code, r²SCAN single point (12 atoms, 48 k-points): 11 s on 4 vCPUs (AMD EPYC).", "Our DFT code, HSE06 single point with band energies (12 atoms, 72 k-points, bands at 7 k-points): 3.8 min on 16 vCPUs (AMD EPYC).", "Our DFT code, r²SCAN single point with band energies (12 atoms, 96 k-points, bands at 4 k-points): 20 s on 4 vCPUs (AMD EPYC).", "Our DFT code, r²SCAN DFPT Γ-point phonons, permittivity and Born charges with their ground state (12 atoms, 5×5×5 k-mesh, further k-points of its own for the field's response): 2.1 min on 16 vCPUs (AMD EPYC).", "pydefect, finite-size charge corrections, 9 runs: 2 to 4 s each on 4 vCPUs (AMD EPYC), summing to 26 s.", "Its runs, timed or not, include those on the perfect crystal, and the semilocal search for the defect's structures."]}}